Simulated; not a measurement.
{"material": "amorphous Si₅₆W₄₄", "nominal_atomic_percent": {"Si": 56.0, "W": 44.0}, "how_its_cells_were_made": "The learned potential PET-MAD-S 1.6 cooled 6 melts of about 100 atoms (starting temperature 2300 to 2600 K) at 25 to 28 K/ps, with its pressure corrected to DFT's, to 45% of their starting temperature, and then to 300 K in a few ps. VASP, in r²SCAN at one k-point, without spin, then relaxed each glass's atoms and volume at 0 K. So fast a quench leaves more disorder than a real glass has, and the composition may really crystallise or unmix.", "cell": "Number 2 of 6. One cell's values scatter about the glass's.", "atoms_in_the_cell": {"Si": 56, "W": 44}, "structure": {"method": "A learned potential's quench, relaxed in r²SCAN by VASP.", "cubic_cell_side_angstrom": 11.405, "positions_angstrom": {"Si": [[8.5, 10.76, 8.1], [10.73, 9.51, 6.15], [4.26, 5.63, 0.38], [7.19, 6.03, 5.27], [6.13, 10.12, 7.59], [9.24, 2.53, 0.95], [2.13, 8.33, 8.22], [9.12, 5.06, 4.21], [4.63, 8.03, 8.01], [5.36, 1.66, 6.27], [0.85, 1.25, 0.68], [2.01, 9.46, 10.61], [4.39, 4.18, 4.62], [6.62, 0.02, 0.94], [9.7, 2.9, 8.57], [9.31, 3.05, 6.1], [4.91, 11.09, 2.71], [0.9, 2.77, 10.29], [8.65, 5.93, 9.91], [3.7, 6.98, 5.17], [0.15, 8.5, 1.29], [10.23, 9.31, 9.09], [1.05, 0.8, 3.2], [5.62, 6.97, 3.68], [9.17, 0.52, 10.9], [8.78, 7.74, 6.38], [8.68, 9.4, 11.16], [1.53, 7.46, 6.07], [1.37, 0.54, 6.25], [8.63, 9.81, 2.14], [8.24, 7.03, 1.0], [11.16, 0.89, 9.3], [6.53, 9.32, 3.48], [5.61, 1.58, 8.73], [7.52, 4.01, 9.07], [9.82, 0.2, 4.46], [11.27, 4.89, 6.71], [4.62, 1.33, 11.05], [10.52, 4.77, 0.28], [3.13, 2.43, 8.83], [6.14, 6.52, 9.96], [11.14, 2.72, 3.37], [2.12, 3.73, 1.05], [8.72, 4.68, 1.88], [0.5, 2.73, 5.75], [3.9, 5.78, 8.46], [4.91, 3.8, 7.25], [0.8, 4.98, 2.99], [1.44, 9.78, 4.53], [3.04, 8.0, 1.32], [6.9, 2.49, 1.82], [1.19, 6.84, 9.76], [4.24, 10.17, 9.41], [1.95, 4.35, 7.69], [6.21, 8.73, 10.7], [7.7, 1.22, 5.65]], "W": [[2.36, 0.42, 10.22], [3.6, 0.26, 7.49], [7.95, 8.22, 8.76], [8.68, 2.68, 3.54], [5.14, 3.89, 9.75], [7.1, 2.15, 10.79], [0.89, 10.4, 8.11], [11.06, 7.4, 7.8], [6.22, 5.89, 7.52], [3.56, 7.62, 10.27], [5.26, 1.96, 3.74], [10.61, 9.15, 3.61], [10.31, 0.48, 2.06], [4.39, 10.14, 0.48], [3.24, 9.31, 6.18], [1.43, 7.5, 3.36], [10.18, 0.81, 6.9], [10.41, 6.5, 2.23], [6.8, 11.02, 9.92], [3.99, 8.89, 3.44], [11.17, 4.89, 9.3], [3.52, 5.7, 2.8], [10.32, 7.44, 10.83], [3.06, 0.25, 4.41], [6.83, 3.68, 5.7], [8.9, 5.25, 7.34], [5.52, 10.84, 5.29], [1.34, 6.15, 0.76], [1.96, 5.11, 5.23], [10.75, 6.75, 5.08], [5.71, 7.39, 1.28], [3.19, 1.19, 1.66], [3.01, 2.6, 6.15], [8.24, 10.07, 5.59], [1.78, 10.28, 1.86], [6.88, 4.88, 0.24], [4.65, 3.36, 1.25], [7.39, 0.3, 3.25], [6.4, 4.72, 3.14], [2.33, 3.01, 3.51], [8.28, 7.67, 3.7], [5.97, 8.14, 5.93], [2.58, 4.63, 10.12], [11.19, 10.42, 11.1]]}}, "density": {"method": "The volume that VASP's r²SCAN gave after the learned potential's quench.", "known_error": "Against 31 measured amorphous metals it was 3% high on average, and its root-mean-square error in a change was 9%.", "g_per_cm3": 10.8}, "resistivity": {"method": "Calculated by the Kubo–Greenwood formula, in r²SCAN without spin, by our plane-wave PAW DFT code, at 500 eV on a shifted 3×3×3 mesh. The formula's delta function is broadened to a half-width of 0.1 eV at 1/e of its height. The conductivity is averaged over the axes. The structure is VASP's relaxed one, with no thermal motion, so the temperature enters only by the Fermi function. Spin–orbit coupling, localisation beyond the cell, and a real sample's impurities, voids and surfaces are left out.", "known_error": "Our check covered only alloys that are at least half metal, which this isn't. One paper's six films of Ta, W or Mo, with over half Si and N, came out at 0.4 to 1.1 of their measured values.", "cautions": ["Some of these results are doubtful; see the notes after them."], "at_300_k_microohm_cm": 233.0, "at_other_broadenings_microohm_cm": {"0.05 eV": 234.0, "0.2 eV": 224.0, "0.4 eV": 212.0}, "notes_on_the_results": {"cautions": ["In this cell, the program found no broadening at which the conductivity is level at 300 K."]}}, "density_of_states": {"method": "Our sums over the same levels, in r²SCAN without spin, by our plane-wave PAW DFT code, each broadened by exp(−x²/s²) with s = 0.15 eV, and counting both spins.", "known_error": "It wasn't checked against measurements. A measured Sommerfeld coefficient is larger than the bare one, by the electrons' coupling to vibrations and spins.", "at_the_fermi_level_per_ev_and_atom": 0.44}, "run_times": ["r²SCAN ground state and Kubo–Greenwood sums in our DFT code (100 atoms): 113 s on 16 vCPUs (AMD EPYC)."]}